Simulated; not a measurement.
{"formula": "Ni8FeS8", "space_group": "Fm-3m", "property": "relaxed structure and formation energy", "method": {"name": "r²SCAN", "program": "dft", "known_error": "On magnetic metals in our tests, it missed measured formation enthalpies by 0.08 eV per atom and volumes by 2% on average. Its competing phases and elements may have used any of our builds. Put on one zero, their energies agreed within 0.13 meV per atom in nine of ten, but about one magnetic run in fifty ended in another state."}, "notes": ["A learned potential took the relaxation's first steps, and DFT finished it. No distortion of lower symmetry was looked for, except any that an order of spins or orbitals brings, so the crystal may be unstable against one.", "The hull is built from a list of measured and predicted phases of these elements, in the same method. Most of those were relaxed by a learned potential and then loosely by DFT, which in a few left the potential's cell as it was.", "In our tests the cohesive energies of 22 transition metals missed by 0.4 eV per atom on average, and a compound carries its elements' errors in proportion.", "The states at the Fermi level are averaged over about 0.1 eV.", "A label such as S1 counts that element's sites, in the structure's order.", "Our list of phases has no other structure of this formula, so none was compared.", "r²SCAN can give a metal moments that are too large, or that the real one lacks, and can choose the wrong order."], "structure": {"cell": {"a": 9.995}, "sites": [["Ni", "32f", 0.3734, 0.3734, 0.3734], ["Fe", "4a", 0, 0, 0], ["S", "8c", 0.25, 0.25, 0.25], ["S", "24e", 0.2423, 0, 0]], "relaxed_in": "r²SCAN", "before_relaxation": {"source": "a guess, made by putting other elements into another crystal's structure, and relaxing or resizing it with learned potentials", "space_group": "Fm-3m", "cell": {"a": 9.872}, "sites": [["Ni", "32f", 0.3746, 0.3746, 0.3746], ["Fe", "4a", 0, 0, 0], ["S", "8c", 0.25, 0.25, 0.25], ["S", "24e", 0.2356, 0, 0]]}}, "values": {"formation_energy_eV_per_atom": -0.458, "energy_above_hull_meV_per_atom": 20, "cohesive_energy_eV_per_atom": 4.31, "band_gap_eV": 0.0, "states_at_fermi_level_per_eV_per_atom": 0.67, "unenhanced_sommerfeld_coefficient_mJ_per_K2_per_mol_of_atoms": 1.58, "density_g_per_cm3": 5.2, "volume_Å3_per_atom": 14.69, "magnetic_order": "antiferromagnetic", "kind_of_order_is_decided_in_this_method": true, "net_moment_μB_per_formula_unit": 0.0, "dimensions_of_bonding": 3, "is_polar": false, "nearest_neighbours_Å": {"Ni–S": 2.14, "Fe–S": 2.42}, "neighbours": {"Ni": "4 S (1 at 2.14 and 3 at 2.22 Å) and 3 Ni at 2.53 Å [NiS₄ tetrahedron]", "Fe": "6 S at 2.42 Å [FeS₆ octahedron]", "S1": "4 Ni at 2.14 Å", "S2": "4 Ni at 2.22 Å and 1 Fe at 2.42 Å"}, "lowest_mixture_of_other_formulas": [{"formula": "NiS", "space_group": "P6_3/mmc", "share_of_atoms": 0.588, "formation_energy_eV_per_atom": -0.486}, {"formula": "Ni3S2", "space_group": "R32", "share_of_atoms": 0.294, "formation_energy_eV_per_atom": -0.432, "structure_is_from": "the Materials Project"}, {"formula": "FeS", "space_group": "P4/nmm", "share_of_atoms": 0.118, "formation_energy_eV_per_atom": -0.55, "structure_is_from": "the Materials Project"}], "energy_above_that_mixture_meV_per_atom": 20}, "notes_on_the_results": {"notes": ["Through its 4 S, Ni shares edges with 3 Ni, and corners with 6 Ni (Ni–S–Ni 108 to 109°) and 3 Fe. Through its 6 S, Fe shares corners with 24 Ni.", "The formation energy is relative to ferromagnetic fcc Ni, ferromagnetic bcc Fe and orthorhombic S₈.", "The relaxed crystal is itself among the listed phases, one built by analogy with a form of Co₈FeS₈."]}, "run_times": {"relaxation_and_ground_state": ["The learned potential PET-OMat, first guess at the structure, which DFT may not use (17 atoms): 8 s on 4 vCPUs (Intel Xeon).", "r²SCAN single point, 10 runs (17 atoms): from 11 s (6×6×6 k-mesh, light settings) to 52 s (6×6×6 k-mesh, spin-polarised, light settings) on 4 vCPUs (AMD EPYC), summing to 4.7 min.", "r²SCAN single point, 38 runs (spin-polarised): from 11 s (17 atoms, 6×6×6 k-mesh, light settings) to 55 s (34 atoms, 216 k-points) on 16 vCPUs (AMD EPYC), summing to 18 min.", "r²SCAN relaxation, 3 runs (spin-polarised): from 14 s (17 atoms, 5×5×5 k-mesh, 6 steps) to 43 s (34 atoms, 96 k-points, 7 steps) on 16 vCPUs (AMD EPYC), summing to 76 s.", "r²SCAN single point (17 atoms, 6×6×6 k-mesh, spin-polarised, light settings): 9.9 min on 4 vCPUs (AMD EPYC).", "r²SCAN single point with band energies (34 atoms, 245 k-points, bands at 63 k-points, spin-polarised): 80 s on 16 vCPUs (AMD EPYC).", "Together these used 6.5 vCPU-hours."]}}